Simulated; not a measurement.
{"formula": "C12H12BrIO2", "space_group": "P-1", "property": "electric field gradients and quadrupole couplings", "method": {"name": "r²SCAN+rVV10", "program": "dft", "known_error": "In our tests on 74 crystals, 83 quadrupole couplings of various elements lay typically 10% from the measured ones, and within 25% four times in five, though small ones can be far off."}, "notes": ["The gradients are for atoms at rest. Vzz is the tensor's principal value of largest size. A coupling is the size of eQVzz/h, for the isotope's tabulated quadrupole moment Q (Stone, IAEA, INDC(NDS)-0833, 2021). A site's number counts its element's sites in the structure's order.", "Spin–orbit coupling is left out, which can move the gradients at and beside I. In our tests it moved some heavy elements' by next to nothing, and Bi's in Bi₂Se₃ by over half.", "Our tests had no ²H. Where water or a CH₃, NH₃ or NH₄ group turns, a measured coupling is an average, and can be far smaller.", "The remaining notes are on the crystal's structure and ground state.", "In a crystal of molecules, the gap in r²SCAN+rVV10 was typically 35 to 45% narrower than by G₀W₀ in our tests.", "With spin–orbit coupling a gap in r²SCAN+rVV10 is usually too narrow, so it needn't be nearer the real one than the gap without."], "caution": "Some of these results are doubtful; see the notes after them.", "structure": {"cell": {"a": 7.779, "b": 8.811, "c": 10.703, "alpha": 104.25, "beta": 109.77, "gamma": 101.25}, "sites": [["C", "2i", 0.0063, 0.2395, 0.1877], ["C", "2i", 0.0181, 0.3095, 0.4288], ["C", "2i", 0.0412, 0.325, 0.6605], ["C", "2i", 0.0471, 0.8466, 0.3475], ["C", "2i", 0.0901, 0.2083, 0.0925], ["C", "2i", 0.1174, 0.2892, 0.3325], ["C", "2i", 0.2016, 0.4287, 0.8014], ["C", "2i", 0.2082, 0.8865, 0.3027], ["C", "2i", 0.2485, 0.9429, 0.4557], ["C", "2i", 0.2859, 0.2291, 0.1439], ["C", "2i", 0.3149, 0.3142, 0.3818], ["C", "2i", 0.4012, 0.2854, 0.2876], ["H", "2i", 0.0046, 0.167, 0.9801], ["H", "2i", 0.0559, 0.0862, 0.6782], ["H", "2i", 0.0696, 0.6154, 0.3688], ["H", "2i", 0.1465, 0.7781, 0.8495], ["H", "2i", 0.1467, 0.443, 0.8836], ["H", "2i", 0.2109, 0.9772, 0.2508], ["H", "2i", 0.2615, 0.5498, 0.799], ["H", "2i", 0.2831, 0.0735, 0.5086], ["H", "2i", 0.3146, 0.3708, 0.8277], ["H", "2i", 0.3212, 0.878, 0.5197], ["H", "2i", 0.4014, 0.3544, 0.4942], ["H", "2i", 0.446, 0.6968, 0.6751], ["O", "2i", 0.1263, 0.3125, 0.5571], ["O", "2i", 0.1443, 0.6811, 0.6066], ["I", "2i", 0.3194, 0.7043, 0.215], ["Br", "2i", 0.397, 0.1717, 0.0134]], "relaxed_in": "r²SCAN+rVV10", "starting_structure": "a measured one from the Crystallography Open Database"}, "values": {"sites": {"C1": {"Vzz_1e21_V_per_m2": 3.47, "asymmetry": 0.08}, "C2": {"Vzz_1e21_V_per_m2": -3.35, "asymmetry": 0.98}, "C3": {"Vzz_1e21_V_per_m2": 4.86, "asymmetry": 0.28}, "C4": {"Vzz_1e21_V_per_m2": 1.64, "asymmetry": 0.33}, "C5": {"Vzz_1e21_V_per_m2": 2.58, "asymmetry": 0.24}, "C6": {"Vzz_1e21_V_per_m2": 2.06, "asymmetry": 0.68}, "C7": {"Vzz_1e21_V_per_m2": 0.84, "asymmetry": 0.45}, "C8": {"Vzz_1e21_V_per_m2": 4.01, "asymmetry": 0.5}, "C9": {"Vzz_1e21_V_per_m2": 1.79, "asymmetry": 0.4}, "C10": {"Vzz_1e21_V_per_m2": -3.66, "asymmetry": 0.4}, "C11": {"Vzz_1e21_V_per_m2": 3.34, "asymmetry": 0.07}, "C12": {"Vzz_1e21_V_per_m2": 2.82, "asymmetry": 0.35}, "H1": {"Vzz_1e21_V_per_m2": 2.91, "asymmetry": 0.07, "isotope": "2H", "quadrupole_coupling_size_MHz": 0.201, "highest_NQR_line_MHz": 0.154}, "H2": {"Vzz_1e21_V_per_m2": 2.81, "asymmetry": 0.08, "isotope": "2H", "quadrupole_coupling_size_MHz": 0.194, "highest_NQR_line_MHz": 0.149}, "H3": {"Vzz_1e21_V_per_m2": 2.62, "asymmetry": 0.06, "isotope": "2H", "quadrupole_coupling_size_MHz": 0.181, "highest_NQR_line_MHz": 0.139}, "H4": {"Vzz_1e21_V_per_m2": 2.84, "asymmetry": 0.04, "isotope": "2H", "quadrupole_coupling_size_MHz": 0.196, "highest_NQR_line_MHz": 0.149}, "H5": {"Vzz_1e21_V_per_m2": 2.78, "asymmetry": 0.03, "isotope": "2H", "quadrupole_coupling_size_MHz": 0.192, "highest_NQR_line_MHz": 0.146}, "H6": {"Vzz_1e21_V_per_m2": 2.89, "asymmetry": 0.09, "isotope": "2H", "quadrupole_coupling_size_MHz": 0.2, "highest_NQR_line_MHz": 0.154}, "H7": {"Vzz_1e21_V_per_m2": 2.81, "asymmetry": 0.01, "isotope": "2H", "quadrupole_coupling_size_MHz": 0.194, "highest_NQR_line_MHz": 0.146}, "H8": {"Vzz_1e21_V_per_m2": 2.87, "asymmetry": 0.05, "isotope": "2H", "quadrupole_coupling_size_MHz": 0.198, "highest_NQR_line_MHz": 0.151}, "H9": {"Vzz_1e21_V_per_m2": 2.81, "asymmetry": 0.03, "isotope": "2H", "quadrupole_coupling_size_MHz": 0.194, "highest_NQR_line_MHz": 0.147}, "H10": {"Vzz_1e21_V_per_m2": 2.89, "asymmetry": 0.07, "isotope": "2H", "quadrupole_coupling_size_MHz": 0.199, "highest_NQR_line_MHz": 0.153}, "H11": {"Vzz_1e21_V_per_m2": 2.82, "asymmetry": 0.04, "isotope": "2H", "quadrupole_coupling_size_MHz": 0.195, "highest_NQR_line_MHz": 0.148}, "H12": {"Vzz_1e21_V_per_m2": 2.73, "asymmetry": 0.07, "isotope": "2H", "quadrupole_coupling_size_MHz": 0.188, "highest_NQR_line_MHz": 0.144}, "O1": {"Vzz_1e21_V_per_m2": 15.2, "asymmetry": 0.36, "isotope": "17O", "quadrupole_coupling_size_MHz": 9.4, "highest_NQR_line_MHz": 2.75}, "O2": {"Vzz_1e21_V_per_m2": -14.6, "asymmetry": 0.09, "isotope": "17O", "quadrupole_coupling_size_MHz": 9.01, "highest_NQR_line_MHz": 2.7}, "I": {"Vzz_1e21_V_per_m2": 107, "asymmetry": 0.02, "isotope": "127I", "quadrupole_coupling_size_MHz": 1775, "highest_NQR_line_MHz": 532}, "Br": {"Vzz_1e21_V_per_m2": 74.1, "asymmetry": 0.11, "Vzz_axis": "towards a neighbouring C", "isotope": "79Br", "quadrupole_coupling_size_MHz": 553, "highest_NQR_line_MHz": 277}}}, "ground_state": {"method": "r²SCAN+rVV10", "program": "dft", "energy_above_hull_meV_per_atom": 215, "magnetic_order": "none"}, "notes_on_the_results": {"notes": ["By Löwdin's projections, Br's p orbital along the axis of Vzz holds 1.20 electrons, and the two across it 1.94 each on average. These counts move charge from anions to cations, so they compare only between sites with like neighbours, and to about 0.03 electron. In our tests such counts followed large changes of a gradient, but not always those of about 10%.", "Where the asymmetry is near 1, Vzz's sign and axis say little."]}, "run_times": {"this_property": ["r²SCAN+rVV10 single point with electric field gradients (56 atoms, 72 k-points): 22 s on 16 vCPUs (AMD EPYC).", "r²SCAN+rVV10 single point (56 atoms, 72 k-points): 63 s on 16 vCPUs (Intel Xeon).", "Together these used 23 vCPU-minutes."]}}